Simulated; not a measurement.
{"formula": "C10H20Cl2N2O2Si2", "space_group": "P2_1/c", "property": "effective masses", "method": {"name": "r²SCAN+rVV10 without spin–orbit coupling or phonons, as the bare bands' conductivity masses, averaged over each edge's carriers at 300 K", "program": "The DFT code and BoltzTraP2 26.3.1"}, "notes": ["A carrier's mass is the harmonic mean over directions.", "The distance to the next band is the least at one k-point, among the states within 0.1 eV of the edge.", "Values are capped at 50 mₑ. A heavier mass is only rough, and the interpolation's noise can make it far too light.", "Coordinates of k are in the reciprocal axes of the conventional cell.", "The remaining notes are on the crystal's structure and ground state.", "In a crystal of molecules, the gap in r²SCAN+rVV10 was typically 35 to 45% narrower than by G₀W₀ in our tests."], "values": {"electron_mass_mₑ": 15, "electron_masses_by_direction_mₑ": {"along b": 5.6, "at 11° from the normal to the bc plane": 47, "at 11° from c": "over 50"}, "electron_density_of_states_mass_mₑ": 15, "effective_density_of_conduction_states_at_300_K_per_cm3": 1.4e+21, "conduction_bottom_at": "zone-boundary point k = (0.5, 0.5, −0.5)", "distance_to_the_next_conduction_band_eV": 0.0, "hole_mass_mₑ": 3.9, "hole_masses_by_direction_mₑ": {"at 6° from a": 2.2, "at 6° from the normal to the ab plane": 5.4, "along b": 8.5}, "hole_density_of_states_mass_mₑ": 4.7, "effective_density_of_valence_states_at_300_K_per_cm3": 2.6e+20, "valence_top_at": "Γ", "distance_to_the_next_valence_band_eV": 0.0}, "structure": {"cell": {"a": 7.044, "b": 9.097, "c": 11.717, "beta": 102.63}, "sites": [["N", "4e", 0.007, 0.1436, 0.0406], ["H", "4e", -0.0089, 0.129, 0.5173], ["H", "4e", 0.0995, 0.695, 0.8631], ["H", "4e", 0.2028, 0.6672, 0.6146], ["H", "4e", 0.1981, 0.2118, 0.3705], ["H", "4e", 0.2908, 0.603, 0.4937], ["H", "4e", 0.3562, 0.1343, 0.9045], ["H", "4e", 0.4448, 0.1948, 0.3646], ["H", "4e", 0.4163, 0.0559, 0.5468], ["H", "4e", 0.4452, 0.7112, 0.8927], ["H", "4e", 0.4336, 0.5444, 0.8119], ["Si", "4e", 0.2648, 0.1771, 0.6907], ["C", "4e", 0.0169, 0.2082, 0.5893], ["C", "4e", 0.1604, 0.06, 0.0788], ["C", "4e", 0.1692, 0.5947, 0.538], ["C", "4e", 0.3209, 0.2301, 0.8481], ["C", "4e", 0.4714, 0.1173, 0.6271], ["O", "4e", 0.3051, 0.1118, 0.1498], ["Cl", "4e", 0.1655, 0.5582, 0.2219]], "relaxed_in": "r²SCAN+rVV10", "starting_structure": "a measured one from the Crystallography Open Database"}, "ground_state": {"method": "r²SCAN+rVV10", "program": "dft", "energy_above_hull_meV_per_atom": 230, "magnetic_order": "none"}, "notes_on_the_results": {"notes": ["Electrons, whose edge lies at the zone-boundary point k = (0.5, 0.5, −0.5): 5.61 mₑ along b, 46.9 at 11° from the normal to the bc plane and 160 at 11° from c, with a harmonic mean of 14.6. Their density-of-states mass, with all bands and valleys, is 14.8 mₑ. Two bands meet at the edge, to within 5 meV."], "on_the_method": {"known_error": "We have no test on crystals of molecules or on bands as narrow as its electrons' and holes', whose masses depend strongly on the functional, and whose real carriers often hop as small polarons."}}, "run_times": {"this_property": ["r²SCAN+rVV10 single point with band energies, 6 runs (76 atoms, 16 k-points): from 7 s (bands at 1 k-point) to 52 s (bands at 320 k-points) on 16 vCPUs (AMD EPYC), summing to 2.8 min.", "BoltzTraP2, band interpolation and Boltzmann transport (76 atoms, 14 bands, 260 irreducible k-points): 4 s on 4 vCPUs (Intel Xeon).", "Together these used 46 vCPU-minutes."]}}